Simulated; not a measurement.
{"formula": "La2Ti2O7", "space_group": "Cmc2_1", "property": "pair of antisites", "of": {"defect": "La and Ti on each other's sites", "charge": 0}, "method": {"name": "r²SCAN supercell, relaxed in a fixed cell", "program": "dft", "known_error": "It wasn't checked against measurement; in seven tests a larger cell changed it by up to 0.34 eV, and may change it by more where the two atoms aren't neighbours or leave their sites."}, "notes": ["Two nearby atoms of unlike elements, from among La and Ti, were exchanged in a supercell of 132 atoms that repeats every 11.2 Å, and all atoms were relaxed in the fixed cell.", "Only the neutral defect was calculated, though in a crystal with a gap a charged one may cost less.", "An element's sites are numbered in the order in which the structure lists them.", "The remaining notes are on the crystal's structure and ground state.", "A real form can lie above another if it is made at high pressure or temperature. DFT can also misrank two forms, as r²SCAN puts rutile above anatase, and hcp Co above bcc.", "In a wide-gap oxide of Ti, V, Nb, Ta, Mo or W, the gap in r²SCAN is typically 0 to 15% below the measured edge of absorption, by our tests."], "caution": "The crystal's structure or ground state is in some doubt; see the notes after the results.", "structure": {"cell": {"a": 3.908, "b": 25.593, "c": 5.582}, "sites": [["La", "4a", 0, 0.0525, 0], ["La", "4a", 0, 0.2022, 0.417], ["Ti", "4a", 0, 0.337, 0.4581], ["Ti", "4a", 0, 0.4392, 0.9973], ["O", "4a", 0, 0.0497, 0.5272], ["O", "4a", 0, 0.1535, 1], ["O", "4a", 0, 0.2805, 0.6734], ["O", "4a", 0, 0.2976, 0.1935], ["O", "4a", 0, 0.383, 0.8091], ["O", "4a", 0, 0.4077, 0.3168], ["O", "4a", 0, 0.4889, 0.7371]], "relaxed_in": "r²SCAN", "starting_structure": "a calculated one from the Materials Project"}, "values": {"energy_to_exchange_two_nearby_atoms_eV": 3.45}, "ground_state": {"method": "r²SCAN", "program": "dft", "energy_above_hull_meV_per_atom": 7, "magnetic_order": "none"}, "notes_on_the_results": {"notes": ["The cheapest pair is La2–Ti1 (3.73 Å), whose exchange takes 3.45 eV.", "The mean distance to the atoms that were nearest to each site goes from 2.49 to 2.35 Å with Ti on La2's site (6 O, which end at 1.69 to 3.42 Å) and from 1.92 to 2.33 Å with La on Ti1's site (5 O, which end at 2.25 to 2.40 Å). The distances that shorten by 0.4 Å or more, to under 3.6 Å, are 1 O–Ti from 2.49 to 1.69 Å, 3 O–Ti from 2.46 to 1.96 Å, 1 O–Ti from 2.74 to 2.05 Å, 1 Ti–Ti from 3.46 to 2.90 Å, 1 La–O from 3.09 to 2.65 Å, 1 La–O from 3.48 to 2.72 Å and 18 more, which may include new bonds. Besides, 1 Ti, 2 La and 1 O move by 0.7 to 1.7 Å.", "The crystal's gap in r²SCAN is 3.29 eV, and the swap leaves no level deep in it, and no free electrons or holes.", "A learned potential (PET-OMat) gave DFT its first guesses. It also pushed the atoms around this pair to look for other minima, and the lowest that it reached in that way led DFT to the form that counts. Also relaxed: La2–Ti1 (3.73 Å) from its first guess, 0.15 eV higher; La1–Ti2 (3.40 Å), 0.27 eV higher; La2–Ti2 (4.14 Å), 0.63 eV higher; La1–Ti2 (3.43 Å), 0.68 eV higher; La1–Ti2 (3.50 Å), 0.78 eV higher; La2–Ti1 (3.46 Å), 1.03 eV higher. Further pairs were relaxed only with that potential, which puts La1–Ti1 (3.45 Å) higher, though it can misrank them, but can't rule out La2–Ti1 (3.37 Å).", "The remaining notes are on the crystal's structure and ground state.", "The crystal lies 7 meV per atom above another structure of this formula, a measured one (COD 1001022) in space group P2_1."]}, "run_times": {"this_property": ["The learned potential PET-OMat, relaxations of a supercell with an antisite pair (132 atoms, 8 defect positions): 7.0 min on 16 vCPUs (AMD EPYC).", "r²SCAN relaxation in a fixed cell, 9 runs (132 atoms, 6 k-points): from 1.9 min (7 steps) to 2.7 min (8 steps) on 16 vCPUs (AMD EPYC), summing to 20 min.", "r²SCAN single point, 19 runs: from 22 s (22 atoms, 96 k-points) to 3.4 min (132 atoms, 16 k-points) on 16 vCPUs (AMD EPYC), summing to 37 min.", "r²SCAN single point (22 atoms, 36 k-points): 26 s on 4 vCPUs (AMD EPYC).", "Together these used 17 vCPU-hours.", "Its runs, timed or not, include those on the perfect crystal."]}}